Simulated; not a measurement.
{"formula": "SrBiGaS4", "space_group": "P2_1/m", "property": "band gap under pressure", "method": {"name": "r²SCAN+rVV10, from cells of slightly less and more volume with the shape and atoms relaxed, at 0 K", "program": "dft", "known_error": "In our tests of r²SCAN on nine mostly stiff crystals without moments, the gap's dE/d ln V was on average 1.0 eV from the measured one and its dE/dP 7 meV per GPa, though a soft crystal's error per GPa can be many times that."}, "notes": ["The slopes leave out spin–orbit coupling, which can change them.", "The remaining notes are on the crystal's structure and ground state.", "Without spin–orbit coupling, the gap in r²SCAN+rVV10 of a compound of Pb, Bi or Po can be far wider than the real one, as it is in PbTe and Bi₂Te₃.", "With spin–orbit coupling a gap in r²SCAN+rVV10 is usually too narrow, so it needn't be nearer the real one than the gap without."], "caution": "Some of these results are doubtful; see the notes after them.", "structure": {"cell": {"a": 6.602, "b": 6.72, "c": 8.05, "beta": 107.81}, "sites": [["Sr", "2e", 0.2434, 0.25, 0.4404], ["Bi", "2e", 0.2709, 0.25, 0.9556], ["Ga", "2e", 0.7296, 0.25, 0.8096], ["S", "2e", 0.938, 0.25, 0.6359], ["S", "2e", 0.942, 0.25, 0.0891], ["S", "4f", 0.4993, 0.0079, 0.2433]], "relaxed_in": "r²SCAN+rVV10", "starting_structure": "a calculated one from the Alexandria database"}, "values": {"gap_slope_with_pressure_meV_per_GPa": 0.8, "gap_slope_with_log_volume_eV": -0.03, "least_direct_gap_slope_with_log_volume_eV": 1.3, "hydrostatic_bulk_modulus_GPa": 33.5}, "ground_state": {"method": "r²SCAN+rVV10", "program": "dft", "energy_above_hull_meV_per_atom": 80, "band_gap_eV": 1.93, "band_gap_with_spin_orbit_eV": 1.55, "magnetic_order": "none"}, "notes_on_the_results": {"notes": ["With 2% less and more volume (steps of 0.02 in ln V), and the shape and atoms relaxed, the pressure changes by +0.73 and −0.62 GPa, which is a bulk modulus of 33.5 GPa. Each 1% of volume changes a by 0.33%, b by 0.47% and c by 0.21%, and the angles too.", "The r²SCAN+rVV10 gap changes by +3 meV when squeezed and by +2 meV when stretched, so dE/d ln V is −0.03 eV and dE/dP is 0.8 meV per GPa. The two sides differ, so that slope is rough.", "The least direct gap changes by −23 meV when squeezed and by +29 meV when stretched, so its dE/d ln V is 1.30 eV and its dE/dP is −38.9 meV per GPa.", "A small strain leads to a lower energy, so the structure may be unstable, and these results are for it with its symmetry kept.", "A slope of under 1 eV in the volume is within the method's error, so even its sign is unsure."]}, "run_times": {"this_property": ["r²SCAN+rVV10 relaxation in a fixed cell, 9 runs (14 atoms, 120 k-points): from 13 s (3 steps) to 33 s (7 steps) on 16 vCPUs (AMD EPYC), summing to 3.3 min.", "r²SCAN+rVV10 single point with band energies, 3 runs (14 atoms, bands at 52 k-points): from 9 s to 11 s (both of those: 24 k-points) on 16 vCPUs (AMD EPYC), summing to 30 s.", "Together these used 61 vCPU-minutes."]}}